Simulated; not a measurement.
{"formula": "BaBePuN3", "space_group": "P2_1/m", "property": "plasma frequency and Fermi velocity", "method": {"name": "r²SCAN", "program": "The DFT code and BoltzTraP2 26.3.1", "known_error": "In our tests on 28 metals, its plasma frequencies missed the measured ones by 13% in the median and were mostly too high, most of all in the magnets Fe and FeSn, at 1.7 and 2.6 times the measured."}, "notes": ["BoltzTraP2 interpolated the bands from 6216 irreducible k-points. The sums over the Fermi surface are at 300 K, without spin–orbit coupling. The plasma frequency is Drude's, unscreened. All electrons are taken to have one mean free path λ, which isn't calculated. Correlations that make electrons heavier are left out.", "In reality an actinide's 5f bands are much changed by spin–orbit coupling and by correlation, which are left out, so these figures are only a rough guide wherever those bands reach the Fermi level.", "These are the figures of the magnetic order that is given, and can change much with that order.", "The remaining notes are on the crystal's structure and ground state.", "A partly filled 5f shell has several states in r²SCAN, and a calculation can end in one that is up to 0.1 eV per atom above the lowest, with another gap and another ranking of the magnetic orders. In our tests, r²SCAN's volumes for metals with moments on plutonium ran from 6% too small to 10% too large.", "The ground state's moments on plutonium are the spins alone, without the orbital moments that spin–orbit coupling brings. The real moments on plutonium, and their order, may be quite different, and in many such metals they vanish.", "DFT can miss strong correlation in the 5f bands of plutonium, so the real states at the Fermi level may be quite different.", "r²SCAN can give a metal moments that are too large, or that the real one lacks, and can choose the wrong order."], "caution": "Some of these results are doubtful; see the notes after them.", "structure": {"cell": {"a": 7.408, "b": 3.457, "c": 7.585, "beta": 107.8}, "sites": [["Ba", "2e", 0.2454, 0.25, 0.2004], ["Be", "2e", 0.6024, 0.25, 0.0681], ["Pu", "2e", 0.1646, 0.25, 0.6752], ["N", "2e", 0.4614, 0.25, 0.8469], ["N", "2e", 0.842, 0.25, 0.1331], ["N", "2e", 0.8583, 0.25, 0.535]], "relaxed_in": "r²SCAN", "starting_structure": "a calculated one from the Alexandria database"}, "values": {"plasma_frequency_eV": 1.27, "rms_fermi_velocity_1e5_m_per_s": 2.63, "resistivity_times_mean_free_path_1e-16_ohm_m2": 88.5, "lowest_plasma_frequency_eV": 0.17, "highest_plasma_frequency_eV": 1.87, "resistivity_times_mean_free_path_along_best_axis_1e-16_ohm_m2": 45.2, "resistivity_times_mean_free_path_along_worst_axis_1e-16_ohm_m2": null, "spin_polarisation_of_current_percent": 100}, "ground_state": {"method": "r²SCAN", "program": "dft", "energy_above_hull_meV_per_atom": 35, "magnetic_order": "ferromagnetic", "kind_of_order_is_decided_in_this_method": false}, "notes_on_the_results": {"notes": ["The plasma frequency is 1.87 eV along b, 1.13 along [101] and 0.17 along [10−1], with a root mean square of 1.27.", "The resistivity times λ is 45.2 × 10⁻¹⁶ Ω m² along b, 87.1 along [101] and 3200 along [10−1], with a harmonic mean of 88.5. A product of over 999 isn't given as a value, since it is only rough, and the k-mesh's noise can make it far too low.", "The mean plasma frequency is 1.27 eV for the majority spin and 0.00 eV for the minority spin, which add in squares. In these sums the two spins have 0.14 and 0.00 states per eV and atom. With one relaxation time, the current's spin polarisation is 100%, in favour of the majority spin.", "A plasma frequency under 0.2 eV may be mostly the k-mesh's noise.", "In this method it has few carriers, whose number rests on a slight overlap of the bands, so these figures are only rough.", "The remaining notes are on the crystal's structure and ground state.", "The magnetic order is undecided, since the lowest states are too close to rank with confidence.", "The ground state's bands, in r²SCAN, touch or overlap only slightly, and that functional can close a real gap."]}, "run_times": {"this_property": ["r²SCAN single point with band energies, 19 runs (12 atoms, 448 k-points, spin-polarised): from 31 s (bands at 320 k-points) to 3.3 min (bands at 777 k-points) on 16 vCPUs, summing to 32 min.", "BoltzTraP2, band interpolation and Boltzmann transport, 4 runs (12 atoms, 4 bands): from 3 s (121 irreducible k-points) to 23 s (2,260 irreducible k-points) on 4 vCPUs (AMD EPYC), summing to 33 s.", "BoltzTraP2, band interpolation and Boltzmann transport (12 atoms, 4 bands, 6,216 irreducible k-points): 1.7 min on 32 vCPUs (AMD EPYC).", "Together these used 9.4 vCPU-hours."]}}